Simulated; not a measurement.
{"formula": "FeNi3", "space_group": "P6_3/mmc", "property": "shifts of the vibrations at Γ with pressure", "method": {"name": "harmonic modes at Γ, from force constants by displacements in r²SCAN, in cells with 2% less and more volume, with the shape and atoms relaxed, in the same magnetic order", "program": "The DFT code, with our own scripts for the modes and their slopes", "known_error": "In our only test on a metal, Sb, the slope was nearly twice the measured one, while in 14 insulators without moments, half of 62 measured slopes, all under 10 cm⁻¹ per GPa, were met within 0.4."}, "notes": ["A Grüneisen parameter is −d ln ν/d ln V, and a slope is that times the frequency over the bulk modulus, both at zero pressure and 0 K.", "In our tests, two codes' Grüneisen parameters differed by up to 0.15 for lines above 170 cm⁻¹, and mostly by up to 0.4 for those from 90 to 150, and none under 90 was compared. For a line near 90 cm⁻¹ that pressure softens fast, they were −5.9 and −4.4.", "In our tests on 20 non-magnetic metals in r²SCAN, 1.5 times the k-points along each axis changed the highest line's Grüneisen parameter by 3% or less in 18, and by 10 and 14% in the other two.", "The k-points can move a metal's low modes far: in our tests a denser mesh raised one by half in one metal, and made a large imaginary one real in another.", "The remaining notes are on the crystal's structure and ground state.", "r²SCAN puts the magnetic metals Cr, Fe and Co too low in energy beside many of their compounds, so one that has been made can seem unstable, most of all where that element is among its competing phases.", "r²SCAN can give a metal moments that are too large, or that the real one lacks, and can choose the wrong order."], "caution": "Some of these results are doubtful; see the notes after them.", "structure": {"cell": {"a": 4.977, "c": 4.04}, "sites": [["Fe", "2c", "1/3", "2/3", 0.25], ["Ni", "6h", 0.8352, 0.6704, 0.25]], "relaxed_in": "r²SCAN", "starting_structure": "a calculated one from the Alexandria database"}, "values": {"highest_mode_slope_cm-1_per_GPa": 3.1, "highest_mode_gruneisen_parameter": 2.22, "least_gruneisen_parameter_of_modes_from_50_cm-1": 1.4, "modes": [{"frequency_cm-1": 143, "symmetry": "E2g", "allowed_in": "Raman", "gruneisen_parameter": 1.7, "slope_cm-1_per_GPa": 1.1, "kinetic_energy_and_motion": "Fe 60%, Ni 40%"}, {"frequency_cm-1": 149, "symmetry": "A2g", "allowed_in": "neither Raman nor infrared", "gruneisen_parameter": 1.4, "slope_cm-1_per_GPa": 1.0, "kinetic_energy_and_motion": "Ni 100%"}, {"frequency_cm-1": 164, "symmetry": "E2g", "allowed_in": "Raman", "gruneisen_parameter": 1.5, "slope_cm-1_per_GPa": 1.1, "kinetic_energy_and_motion": "Ni 92%"}, {"frequency_cm-1": 176, "symmetry": "B1g", "allowed_in": "neither Raman nor infrared", "gruneisen_parameter": 1.94, "slope_cm-1_per_GPa": 1.6, "kinetic_energy_and_motion": "Fe 83%, Ni 17%"}, {"frequency_cm-1": 180, "symmetry": "E1g", "allowed_in": "Raman", "gruneisen_parameter": 1.63, "slope_cm-1_per_GPa": 1.4, "kinetic_energy_and_motion": "Ni 100%"}, {"frequency_cm-1": 215, "symmetry": "E1u", "allowed_in": "infrared", "gruneisen_parameter": 1.84, "slope_cm-1_per_GPa": 1.9, "kinetic_energy_and_motion": "Ni 52%, Fe 48%"}, {"frequency_cm-1": 232, "symmetry": "B1u", "allowed_in": "neither Raman nor infrared", "gruneisen_parameter": 1.66, "slope_cm-1_per_GPa": 1.8, "kinetic_energy_and_motion": "Ni 100%"}, {"frequency_cm-1": 233, "symmetry": "A2u", "allowed_in": "infrared", "gruneisen_parameter": 2.24, "slope_cm-1_per_GPa": 2.5, "kinetic_energy_and_motion": "Fe 76%, Ni 24%"}, {"frequency_cm-1": 251, "symmetry": "E2u", "allowed_in": "neither Raman nor infrared", "gruneisen_parameter": 1.99, "slope_cm-1_per_GPa": 2.4, "kinetic_energy_and_motion": "Ni 100%"}, {"frequency_cm-1": 268, "symmetry": "E1u", "allowed_in": "infrared", "gruneisen_parameter": 2.09, "slope_cm-1_per_GPa": 2.6, "kinetic_energy_and_motion": "Ni 72%, Fe 28%"}, {"frequency_cm-1": 273, "symmetry": "B2u", "allowed_in": "neither Raman nor infrared", "gruneisen_parameter": 2.15, "slope_cm-1_per_GPa": 2.8, "kinetic_energy_and_motion": "Ni 100%"}, {"frequency_cm-1": 285, "symmetry": "E2g", "allowed_in": "Raman", "gruneisen_parameter": 2.28, "slope_cm-1_per_GPa": 3.1, "kinetic_energy_and_motion": "Ni 68%, Fe 32%"}, {"frequency_cm-1": 296, "symmetry": "A1g", "allowed_in": "Raman", "gruneisen_parameter": 2.1, "slope_cm-1_per_GPa": 2.9, "kinetic_energy_and_motion": "Ni 100%"}, {"frequency_cm-1": 301, "symmetry": "B1g", "allowed_in": "neither Raman nor infrared", "gruneisen_parameter": 2.22, "slope_cm-1_per_GPa": 3.1, "kinetic_energy_and_motion": "Ni 83%, Fe 17%"}], "bulk_modulus_GPa": 212, "percent_change_of_axes_for_1_percent_of_volume": {"a": 0.33, "c": 0.34}}, "ground_state": {"method": "r²SCAN", "program": "dft", "energy_above_hull_meV_per_atom": 21, "magnetic_order": "ferromagnetic"}, "notes_on_the_results": {"notes": ["If it's really a metal, free electrons largely hide the infrared lines.", "A separate calculation of its harmonic spectrum, by frozen waves, found no imaginary mode at its own wavevectors.", "The remaining notes are on the crystal's structure and ground state.", "The crystal lies 21 meV per atom above another structure of this formula, a measured one (COD 9013941) in space group Pm-3m."]}, "run_times": {"this_property": ["r²SCAN relaxation in a fixed cell, 5 runs (8 atoms, 1,200 k-points, spin-polarised): from 9 s (1 step) to 17 s (3 steps) on 16 vCPUs (AMD EPYC), summing to 65 s.", "r²SCAN finite-difference Γ-point phonons with their ground state, 3 runs (8 atoms, 1,200 k-points, spin-polarised): 5.1 to 5.8 min each on 16 vCPUs, summing to 16 min.", "Together these used 4.6 vCPU-hours."]}}